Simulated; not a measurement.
{"formula": "C16H12Cl2O2", "space_group": "P-1", "property": "relaxed structure and formation energy", "method": {"name": "r²SCAN+rVV10", "program": "dft", "known_error": "On molecular and organic crystals with hydrogen in our tests, none with a Hubbard U, it put 14 formation energies 0.1 eV per atom below their measured enthalpies, and made volumes 5% too small, on average. Its competing phases and elements may have used any of our builds. Put on one zero, their energies agreed within 0.13 meV per atom in nine of ten, but about one magnetic run in fifty ended in another state."}, "notes": ["The hull is built from a list of measured and predicted phases of these elements, in the same method. Most of those were relaxed by a learned potential and then loosely by DFT, which in a few left the potential's cell as it was.", "The formation energy leaves out zero-point energy, which matters with so much hydrogen.", "The cohesive energy is relative to free atoms, and not to free molecules.", "An organic compound can lie far above the hull and still keep, since its bonds change only over high barriers.", "The groups are judged by their atoms' distances, and leave out bonds to metals.", "A label such as C1 counts that element's sites, in the structure's order.", "The formation energy is relative to graphite, H₂ molecules, O₂ molecules and Cl₂ molecules.", "Our list of phases has no other structure of this formula, so none was compared.", "In a crystal of molecules, the gap in r²SCAN+rVV10 was typically 35 to 45% narrower than by G₀W₀ in our tests."], "structure": {"cell": {"a": 7.096, "b": 9.871, "c": 9.87, "alpha": 85.98, "beta": 73.95, "gamma": 69.32}, "sites": [["C", "2i", 0.0754, 0.254, 0.2356], ["C", "2i", 0.0766, 0.2216, 0.6218], ["C", "2i", 0.0815, 0.2537, 0.0782], ["C", "2i", 0.1019, 0.993, 0.3067], ["C", "2i", 0.1167, 0.9691, 0.6518], ["C", "2i", 0.1406, 0.7413, 0.3409], ["C", "2i", 0.1458, 0.7307, 0.884], ["C", "2i", 0.1705, 0.7087, 0.726], ["C", "2i", 0.1901, 0.3299, 0.9643], ["C", "2i", 0.2036, 0.1029, 0.2721], ["C", "2i", 0.2045, 0.0773, 0.6167], ["C", "2i", 0.2294, 0.8477, 0.305], ["C", "2i", 0.2443, 0.816, 0.9435], ["C", "2i", 0.2584, 0.1676, 0.9599], ["C", "2i", 0.2573, 0.8155, 0.6348], ["C", "2i", 0.3022, 0.6557, 0.9635], ["H", "2i", 0.103, 0.3902, 0.8917], ["H", "2i", 0.1466, 0.3047, 0.5947], ["H", "2i", 0.1448, 0.888, 0.0332], ["H", "2i", 0.2213, 0.1155, 0.883], ["H", "2i", 0.2409, 0.6292, 0.3413], ["H", "2i", 0.2429, 0.6177, 0.0667], ["H", "2i", 0.291, 0.3781, 0.9909], ["H", "2i", 0.3727, 0.0479, 0.5865], ["H", "2i", 0.3601, 0.8531, 0.8708], ["H", "2i", 0.3975, 0.8208, 0.277], ["H", "2i", 0.4058, 0.108, 0.9832], ["H", "2i", 0.4541, 0.5862, 0.9023], ["O", "2i", 0.3888, 0.0722, 0.2613], ["O", "2i", 0.4338, 0.7788, 0.5581], ["Cl", "2i", 0.1641, 0.3827, 0.29], ["Cl", "2i", 0.3212, 0.5298, 0.6593]], "relaxed_in": "r²SCAN+rVV10", "before_relaxation": {"source": "a measured one from the Crystallography Open Database", "space_group": "P-1", "cell": {"a": 7.243, "b": 10.046, "c": 10.083, "alpha": 85.47, "beta": 73.31, "gamma": 69.4}, "sites": [["C", "2i", 0.0734, 0.2515, 0.2345], ["C", "2i", 0.0775, 0.2176, 0.6247], ["C", "2i", 0.0781, 0.2529, 0.0805], ["C", "2i", 0.0991, 0.9934, 0.3057], ["C", "2i", 0.1157, 0.969, 0.6523], ["C", "2i", 0.1353, 0.746, 0.3378], ["C", "2i", 0.1463, 0.7288, 0.8804], ["C", "2i", 0.168, 0.7113, 0.7254], ["C", "2i", 0.1908, 0.3251, 0.9669], ["C", "2i", 0.199, 0.1027, 0.2712], ["C", "2i", 0.2023, 0.076, 0.6184], ["C", "2i", 0.2237, 0.8508, 0.3025], ["C", "2i", 0.2465, 0.8102, 0.938], ["C", "2i", 0.2507, 0.1655, 0.9642], ["C", "2i", 0.2534, 0.8177, 0.6358], ["C", "2i", 0.3007, 0.6517, 0.9566], ["H", "2i", 0.1199, 0.378, 0.9007], ["H", "2i", 0.1358, 0.2883, 0.6039], ["H", "2i", 0.164, 0.872, 0.0184], ["H", "2i", 0.2157, 0.1226, 0.8964], ["H", "2i", 0.2185, 0.6511, 0.3363], ["H", "2i", 0.2511, 0.6185, 0.0484], ["H", "2i", 0.283, 0.365, 0.9886], ["H", "2i", 0.3443, 0.0519, 0.5916], ["H", "2i", 0.3474, 0.8439, 0.873], ["H", "2i", 0.3658, 0.826, 0.2769], ["H", "2i", 0.3788, 0.1096, 0.9843], ["H", "2i", 0.4344, 0.5904, 0.903], ["O", "2i", 0.3803, 0.0732, 0.2613], ["O", "2i", 0.4263, 0.7817, 0.5593], ["Cl", "2i", 0.161, 0.3776, 0.2866], ["Cl", "2i", 0.3143, 0.5366, 0.6575]]}}, "values": {"formation_energy_eV_per_atom": -0.064, "energy_above_hull_meV_per_atom": 299, "cohesive_energy_eV_per_atom": 5.05, "band_gap_eV": 2.74, "gap_is_direct": false, "least_direct_gap_eV": 2.8, "density_g_per_cm3": 1.64, "volume_Å3_per_atom": 9.71, "magnetic_order": "none", "covalent_groups_of_non_metals_per_formula_unit": {"C16H12Cl2O2": 1}, "dimensions_of_bonding": 0, "is_polar": false, "nearest_neighbours_Å": {"C–H": 1.08, "C–O": 1.21, "C–C": 1.39, "C–Cl": 1.77}, "neighbours": {"C1 and C8": "3 C at 1.52 to 1.59 Å and 1 Cl at 1.77 Å", "C2, C6, C11 and C12": "1 H at 1.08 Å and 2 C at 1.39 to 1.40 Å (C–C–C 120°)", "C3 and C7": "4 C at 1.49 to 1.54 Å", "C4 and C5": "3 C at 1.40 to 1.48 Å", "C9, C13, C14 and C16": "2 H at 1.08 Å (115 to 116° apart) and 2 C at 1.49 to 1.50 Å (C–C–C 59 to 60°)", "C10 and C15": "1 O at 1.21 Å and 2 C at 1.48 to 1.53 Å", "H1, H2, H3, H4, H5, H6, H7, H8, H9, H10, H11 and H12": "1 C at 1.08 Å", "O1 and O2": "1 C at 1.21 Å", "Cl1 and Cl2": "1 C at 1.77 Å"}, "lowest_mixture_of_other_formulas": [{"formula": "C", "share_of_atoms": 0.453}, {"formula": "(H3O)Cl", "space_group": "R3m", "share_of_atoms": 0.312, "formation_energy_eV_per_atom": -0.969, "structure_is_from": "the Materials Project"}, {"formula": "CH4", "space_group": "I-43m", "share_of_atoms": 0.234, "formation_energy_eV_per_atom": -0.258, "structure_is_from": "the Materials Project"}], "energy_above_that_mixture_meV_per_atom": 299}, "measured": ["Measured at 213 K: a = 7.243 Å, b = 10.046 Å, c = 10.083 Å, α = 85.47°, β = 73.31° and γ = 69.40° (Acta Crystallographica E, 2002; COD 2201511). The relaxed volume is 5.5% smaller. In the measured cell, the relaxed fractional coordinates put every atom but H within 0.09 Å of its measured place, and every H within 0.24 Å. A measured place of H is often rough, above all where it was found with X-rays, which hardly see H and put it too near the atom that it is bonded to."], "notes_on_the_results": {"notes": ["DFT reaches this structure both by itself and after a learned potential has taken the relaxation's first steps. No distortion of lower symmetry was looked for, except any that an order of spins or orbitals brings, so the crystal may be unstable against one.", "Its volume ends 6% smaller than in the measured structure from which it began. The calculation leaves out thermal and zero-point expansion.", "The strongest bonds, judged by their lengths, form separate C₁₆H₁₂O₂Cl₂ groups, and the shortest contact between those is H–H at 2.10 Å. Between atoms other than H it is O–O at 3.14 Å.", "No moments survive from a start with parallel spins.", "The band gap is indirect, from a point near k = (0.48, 0.33, 0.2) to a point near k = (0.13, −0.02, 0.4). The least direct gap lies at the zone-boundary point k = (0.5, 0, 0.5). Here k is in the reciprocal axes of the conventional cell."]}, "run_times": {"relaxation_and_ground_state": ["The learned potential PET-MAD, first guess at the structure, which DFT may not use (64 atoms): 68 s on 4 vCPUs (AMD EPYC).", "r²SCAN+rVV10 single point, 2 runs (64 atoms, 18 k-points, spin-polarised): 24 to 28 s each on 16 vCPUs.", "r²SCAN+rVV10 relaxation, 3 runs (64 atoms): from 21 s (80 k-points, 2 steps) to 61 s (18 k-points, 14 steps) on 16 vCPUs, summing to 1.8 min.", "r²SCAN+rVV10 single point with band energies, 3 runs (64 atoms, 18 k-points): from 12 s (bands at 15 k-points) to 16 s (bands at 67 k-points) on 16 vCPUs (AMD EPYC), summing to 44 s.", "Together these used 59 vCPU-minutes."]}}